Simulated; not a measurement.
{"step": "CH2NC(CH3)NC* → CHNC(CH3)NC* + H*", "face": "Co(0001)", "about": "Part of a network of reactions for the thermal atomic layer deposition of Co on itself. The slab was cut from the crystal at rev-vdW-DF2's lattice (a = 2.478, c = 4.003 Å), and is 6.0 Å thick, with its lowest 50% of atoms held. It's a magnet in rev-vdW-DF2, with up to 1.7 μB on an atom, and the learned potentials that proposed its structures take no spin. In rev-vdW-DF2's tests of this slab with Cl, CO and an adatom, a finer k-mesh than the energies' moved an energy of adsorption by up to 0.02 eV (1.2%), a wider cell (where the site was the same) by 0.01 eV (0.7%), and more held layers by 0.02 eV (0.9%), where the percentages are of those energies' mean size. r²SCAN+rVV10 makes the clean slab a stronger magnet than rev-vdW-DF2 does (1.80 μB an atom against 1.67), and can stand apart on it: counted from CH₄ and H₂, it puts a C atom 0.67 eV higher, against at most 0.13 on the pure metals without spin.", "method": "Plane-wave PAW DFT in our DFT code. rev-vdW-DF2 made the structures and vibrations, from starts that learned potentials proposed, and r²SCAN+rVV10, optB88-vdW and RPBE are single points on those structures. optB88-vdW is close kin to rev-vdW-DF2, so their agreement shows little, and RPBE has no dispersion, so it binds large fragments too weakly. A star marks what is adsorbed. Each fragment is alone in its cell on a clean face, where a film that grows is crowded and rough. Energies are electronic, with no zero-point energy unless they say so. The slab is Co64, with its lowest 32 atoms held, in a cell of 0.85 nm² by 25 Å, with a dipole correction. Its k-mesh is 2×2 shifted for structures and 3×3 shifted for energies, which are extrapolated from a Gaussian smearing of 0.2 eV. Each energy had a search for lower electronic states. rev-vdW-DF2's also tested for a magnet, and the other methods have spin only where it found one. Wavenumbers are with the slab held still, so by the reduced mass the stretch of a bond to one of its atoms is too low, by up to about half where that atom is much the lighter. Reactants and products are each at their lowest found, and apart, from runs that aren't among those timed here. Atoms count as bonded within 1.22 times the sum of their covalent radii plus 0.1 Å, and hollows of different stacking aren't told apart.", "search": "The learned potential PET-MAD began 18 scans and 40 guesses with the bonds half made, and refined the lowest, which it also tried at 24 other places. Another learned potential climbed from 32 copies of the lowest tops. DFT tried 3 of the lowest paths, and a lower one may exist. Moves between sites and conformers are taken to be faster than the step. One calculator jumped between all these structures, which is the likely cause of any warning on its trajectory's energy.", "known_errors": ["Against 15 barriers of small molecules on Ru, Rh, Ir and NiAl, derived from measurements (three are those of functionals that match molecular beams, one of them RPBE), the mean absolute error was 0.41 eV (46% of the mean size) in rev-vdW-DF2, 0.50 (55%) in r²SCAN+rVV10, 0.35 (39%) in optB88-vdW and 0.16 (18%) in RPBE. On average rev-vdW-DF2 put the 7 from the gas 0.56 eV (77%) too low, the 5 splittings on the surface 0.29 eV (31%) too low and the 3 recombinations 0.28 eV (22%) too high. In rev-vdW-DF2, 29 differences between them of over 0.2 eV (0.87 on average) were 58% off, and 86% had the right sign. So rev-vdW-DF2 missed our pass mark (0.2 eV and 25%, with differences under 50% off and 85% right in sign). RPBE met it. Trends between faces are barely tested. No measured case had a halogen, a precursor or a large ligand, or was on Mo or a silicide.", "A random 162 steps were searched again on PET-MAD alone, about three times as hard and from another seed. In rev-vdW-DF2 its top was over 0.1 eV lower (about 14% of a typical barrier) in 24, and that much higher in 11. Only 10 of the lower ones were converged saddles that lead to the products, and those were at most 0.5 eV lower.", "As a test of the program alone, VASP made r²SCAN+rVV10 single points on the same structures for 1099 steps of smaller fragments without spin. Its barriers differed from our DFT code's by a mean 0.004 eV (0.6% of their mean size), and by at most 0.03."], "outcome": "The top is a saddle that was converged on DFT's forces, with a negative curvature along its mode. DFT relaxations from its two sides gave the structures before and after it. Those could stop at 0.05 eV/Å, so either may be a shelf and no true minimum.", "top_above_the_reactants_eV": {"rev-vdW-DF2": 0.38, "r²SCAN+rVV10": 0.54, "optB88-vdW": 0.42, "RPBE": 0.46, "range": "0.16 eV, 36% of their mean size (0.16 eV without RPBE)"}, "reaction_energy_eV": {"rev-vdW-DF2": -0.24, "r²SCAN+rVV10": 0.02, "optB88-vdW": -0.21, "RPBE": -0.25, "range": "0.27 eV, 150% of their mean size (0.26 eV without RPBE)", "signs": "too near zero to tell"}, "rates": {"about": "By transition-state theory, at kT/h over the highest in free energy of the top and the two sides, with no tunnelling, diffusion or count of equivalent paths. Where two fragments meet, a constant is per site, and is to be multiplied by both coverages. The adsorbate's atoms vibrate harmonically on a rigid slab, with imaginary modes and those under 50 cm⁻¹ raised to that, which understates the entropy of what is loosely bound.", "°C": [200, 300, 400], "forward": {"rev-vdW-DF2_zero_point_change_to_the_top_eV": -0.13, "rev-vdW-DF2_prefactor_over_the_top_at_300_°C_per_s": "8.8e+12", "log10_rate_constant_per_s": {"rev-vdW-DF2": [10.2, 10.7, 11.1], "r²SCAN+rVV10": [8.5, 9.3, 9.9], "optB88-vdW": [9.7, 10.3, 10.8], "RPBE": [9.3, 10.0, 10.5], "range": [1.7, 1.4, 1.2], "range_without_RPBE": [1.7, 1.4, 1.2]}}, "backward": {"rev-vdW-DF2_zero_point_change_to_the_top_eV": -0.03, "rev-vdW-DF2_prefactor_over_the_top_at_300_°C_per_s": "9.5e+12", "log10_rate_constant_per_s": {"rev-vdW-DF2": [6.6, 7.8, 8.6], "r²SCAN+rVV10": [7.7, 8.6, 9.3], "optB88-vdW": [6.5, 7.7, 8.5], "RPBE": [5.7, 7.0, 7.9], "range": [2.0, 1.6, 1.4], "range_without_RPBE": [1.2, 0.9, 0.8]}}}, "in_rev-vdW-DF2": {"apart": {"CH2NC(CH3)NC*": "C to 3 Co; N to 2 Co; C to 2 Co", "CHNC(CH3)NC*": "C to 3 Co; N to 1 Co; C to 2 Co", "H*": "H to 3 Co"}, "along_the_path": {"before": {"eV_against_the_top_on_the_structures_mesh": -0.32, "parting_C9–H11_Å": 1.15, "bonded": "C to 3 Co; N to 2 Co; C to 2 Co; H to 1 Co"}, "top": {"eV_against_the_top_on_the_structures_mesh": 0.0, "parting_C9–H11_Å": 1.59, "bonded": "C to 3 Co; N to 2 Co; C to 2 Co; H to 1 Co"}, "after": {"eV_against_the_top_on_the_structures_mesh": -0.47, "parting_C9–H11_Å": 2.6, "bonded": "C to 3 Co; N to 2 Co; C to 2 Co; H to 3 Co"}}, "at_the_top": {"bonds_to_the_slab_Å": {"C1–Co(s)": [1.86, 1.92, 1.99], "N8–Co(s)": [1.95, 2.12], "C9–Co(s)": [1.92, 2.04], "H11–Co(s)": [1.53]}, "own_bonds_Å": {"C1–N2": 1.31, "N2–C3": 1.32, "C3–C4": 1.49, "C3–N8": 1.39, "N8–C9": 1.39}, "bader_charge_e": -1.05, "bader_charges_e": {"C1": 0.08, "N2": -1.21, "C3": 0.97, "C4": 0.04, "N8": -1.14, "C9": 0.13}, "work_function_eV": {"clean": 5.21, "with_it": 4.28}, "d_band_centre_of_the_bonded_atoms_when_clean_eV": -1.39, "moment_of_the_cell_μB": {"clean": 106.89, "with_it": 103.91}, "largest_move_of_a_slab_atom_Å": 0.18, "wavenumbers_cm-1": "844i 76 136 152 174 242 246 296 311 391 397 492 525 544 608 635 806 864 967 1003 1146 1193 1213 1290 1358 1405 1426 1452 1780 2931 2983 2996 3063", "structure_Å": "C1 0.00 0.00 1.29; N2 0.57 0.05 2.47; C3 1.86 -0.10 2.70; C4 2.42 0.07 4.07; H5 3.06 -0.78 4.35; H6 3.04 0.98 4.13; H7 1.60 0.16 4.80; N8 2.71 -0.41 1.65; C9 4.09 -0.38 1.63; H10 4.62 -0.02 2.52; H11 4.70 -1.85 1.53; Co(s) -0.30 -1.34 0.03; Co(s) -1.44 0.82 0.17; Co(s) 0.98 0.94 -0.07; Co(s) 2.19 -1.32 0.01; Co(s) 3.47 0.84 0.11; Co(s) 4.74 -1.32 0.09"}}, "doubts": ["Some of these results are doubtful; see the notes after them."], "notes_on_the_results": {"doubts": ["The top changes the cell's moment by -3.0 μB in rev-vdW-DF2, but by -0.8 in r²SCAN+rVV10, so their magnetic states may differ."]}, "run_times": ["a search for a fragment's poses with the learned potential PET-MAD (75 atoms): 522 s on 16 vCPUs (AMD EPYC).", "a search for a step's saddles with the learned potential PET-MAD (75 atoms): 730 s on 16 vCPUs (Intel Xeon).", "rev-vdW-DF2 search for a saddle and its ends in our DFT code, with the learned potential PET-MAD choosing the steps (75 atoms): 1,770 s on 16 vCPUs (Intel Xeon).", "rev-vdW-DF2 relaxation of a slab in our DFT code (64 atoms): 82 s on 16 vCPUs (Intel Xeon).", "rev-vdW-DF2 single point on a slab in our DFT code, with a search for lower electronic states, 3 runs (64 to 75 atoms): 125 to 577 s each on 16 vCPUs (AMD EPYC, Intel Xeon).", "r²SCAN+rVV10 single point on a slab in our DFT code, with a search for lower electronic states, 2 runs (64 to 75 atoms): 301 to 588 s each on 16 vCPUs (AMD EPYC).", "optB88-vdW single point on a slab in our DFT code, with a search for lower electronic states, 2 runs (64 to 75 atoms): 136 to 340 s each on 16 vCPUs (AMD EPYC).", "RPBE single point on a slab in our DFT code, with a search for lower electronic states, 2 runs (64 to 75 atoms): 103 to 308 s each on 16 vCPUs (AMD EPYC, Intel Xeon).", "searches for saddles and their ends with a learned potential, and not DFT (75 atoms): 15 s on one shared H100.", "rev-vdW-DF2 force constants of an adsorbate by finite differences in our DFT code, 2 runs (75 atoms): 1,595 to 1,732 s each on 16 vCPUs (Intel Xeon)."]}